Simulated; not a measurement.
{"title": "Selective deposition: a molecule's loss from a full layer of SiMe₂(NMe₂)₂ [bis(dimethylamino)dimethylsilane] on amorphous SiO₂ with 4.1 OH per nm², by H₂ [hydrogen]", "notation": "A star marks what is bound to the surface. Where an atom or a bond is called the face's, it may be the layer's.", "scope": "Only a few sorts of loss were searched, and “the by-product” is whatever leaves the layer. No other isomer of what leaves was searched.", "series": [{"series": "Selective deposition: a molecule's loss from a layer of SiMe₂(NMe₂)₂ [bis(dimethylamino)dimethylsilane] on each surface, by H₂ [hydrogen]", "what_changes": "the surface"}, {"series": "Selective deposition: a molecule's loss from a layer of each inhibitor on amorphous SiO₂ with 4.1 OH per nm², by H₂ [hydrogen]", "what_changes": "the inhibitor"}, {"series": "Selective deposition: a molecule's loss from a layer of SiMe₂(NMe₂)₂ [bis(dimethylamino)dimethylsilane] on amorphous SiO₂ with 4.1 OH per nm², by each co-reactant", "what_changes": "the co-reactant"}], "method": {"slab": "The slab was cut from a glass that the learned potential PET-MAD-S 1.6 quenched from the melt, and that r²SCAN+rVV10 relaxed to zero stress. Its lower part is held, and the cut bonds there are capped with H or OH. That potential chose which silanols to condense, and annealed the top, and r²SCAN+rVV10 then chose among several forms. It carries a layer of SiC₄H₁₂N from SiMe₂(NMe₂)₂, held by Si–O bonds, in place of some of the face's H (SiMe₂(NMe₂)₂ + H* → SiC₄H₁₂N* + C₂H₇N), with 3 in the cell, or 2.1 per nm². Learned potentials proposed that packing, and it's full by our own criterion. For each sort of loss up to three molecules were tried, from the half that the potential finds better held (or the nearest pairs, for a disulfide), and the easiest is given. A weaker one may go sooner, and the last ones later. For this record DFT relaxed all but the 34 held atoms of the slab's 152 (Si₃₂C₁₂H₄₅N₃O₆₀), in a periodic cell of 12.05 by 12.04 Å at 91° (1.45 nm²) that is 30 Å high.", "dft": "Plane-wave PAW DFT, with a cutoff of 540 eV (around which the plane waves fade out), the Γ point alone, Gaussian smearing of 0.01 eV and a dipole correction. Each gas is one molecule in a box, at the same cutoff. Structures were converged on r²SCAN+rVV10's own forces, to 0.03 eV/Å unless a doubt says otherwise, by our optimiser, in which a learned potential only chooses the next point. Each energy is then a single point with a search for lower electronic states, magnetic ones included. The values in HSE06-D3(BJ), optB88-vdW, rev-vdW-DF2 and ωB97M-V are such single points on r²SCAN+rVV10's structures, and not those methods' own minima or saddles.", "search_for_poses": "The bound state is the lowest unreacted one that the searches for reactions met, so only places near the reacting sites were tried.", "search_for_reactions": "The sorts of reaction were chosen by rule, from the molecule's groups and the face's sites. Each was searched with the potential PET-MAD (PET-MAD-S 1.6, learned from r²SCAN without spin), with D3(BJ) added, from many docked starts at a few sites of each kind, by climbing from half-made bonds and by driving them. DFT followed the likeliest paths of the likeliest sorts, going by their tops and by how firmly their products are held. A product is its own path's, and a lower one may lie at another site. A saddle has a negative curvature in DFT, and was followed down on both sides. No barrier was searched for between the gas, the bound state and a path's own start. A lower path, or another reaction altogether, may exist.", "warnings": "The optimiser's points go through the program's interface for dynamics, which can warn of a trajectory's energy whenever the search jumps to an unrelated structure. A real change of electronic state at a given structure shows against its single point, and is then listed as a doubt.", "states": "All of these are r²SCAN+rVV10's, unless a key names another method. An atom's number is its place in the cell, and a bonded neighbour is any atom within about 1.3 times the sum of the covalent radii, which at a saddle can be a mere contact. Energies count from the surface before the step, with any arriving gas far away. An imaginary wavenumber is from DFT's curvature along a direction that the optimiser's model gave, so its size is a lower limit. A slab's gap and edges are those of the whole thin slab at its k-points, surface states and underside included, so they aren't the material's own. Where a molecule has no bound empty level, its LUMO is a state of its box. The dipole is the whole cell's, and is positive where its positive end is on top. Lists of vibrations hold the other atoms still, and so can give a smaller imaginary one. Positions are those of the molecule and the atoms that hold it, with the vacuum along +z."}, "known_errors": ["This method's transition states missed our check against measurements: r²SCAN+rVV10 put 18 of 19, mostly of small molecules on silicon and metals, lower against the gas than experiments do, and was off by 0.38 eV on average (76% of their mean size, or 3.7 decades in a rate at 250 °C), and rev-vdW-DF2 by 0.30 eV (59%). A second check judged r²SCAN+rVV10's mean errors by pass marks that we fixed beforehand. Its measurements are mostly of small molecules, and its desorptions mostly of weakly bound ones, near 200 K. The 55 free-energy barriers to desorption from metals were 22% off, mostly too high, which passes, but is no better than guessing one value for all (rev-vdW-DF2 was 30% off, mostly too low, and misses). Without Au and Ag r²SCAN+rVV10's error is 32%, which would miss. The 31 on bare oxides and graphite were 18% off, which passes (rev-vdW-DF2 was 29% off, and misses). The 20 prefactors of desorption were 1.5 decades off, mostly too high, which only just passes, but is no better than guessing one value for all. The 16 free-energy barriers to a first reaction on metals were 26% off, mostly too low, which misses (rev-vdW-DF2 was 26% off, mostly too low, and misses). The 14 free-energy barriers to a layer's decomposition on metals were 51% off, mostly too high, which misses, and is no better than guessing one value for all (rev-vdW-DF2 was 50% off, and misses). The worst was four times too high, in a perfect layer that left its fragments no free site, and 3 more layers gave no value. The 10 chances that a precursor reacts at a collision were 4.2 decades off, too high in 8, which misses, and is no better than guessing one value for all (rev-vdW-DF2 was 4.0 decades off, too high in 8, and misses). About half of those references are our estimates from the dose that saturates a face, whereas the calculation is for its best site. The 12 chances that H₂ or CH₄ reacts at a collision with a metal were 1.6 decades off, too high in 12, which passes (rev-vdW-DF2 was 1.0 decades off, too high in 10, and passes). The 43 full layers' densities were 27% off, which misses. On metals the outcome was right for 42 of 43 molecules that react on heating, and 18 of 27 that leave whole, which misses. Another 5 of its slowest cases hadn't ended. No rate was checked for a precursor of Mo, Ru or Hf, on a native oxide, or for any precursor on a layer.", "Outside the rates, energies are electronic ones, extrapolated to no smearing, with no zero-point, thermal or entropy terms and no spin–orbit coupling. They hold for this slab and coverage, and the slab's size wasn't varied for this case.", "The layer is one small, perfect patch, and its neighbours' rearranging adds noise to every energy. A molecule beside a gap, a step or an earlier loss may go much sooner. One that has made further bonds to the face or to its neighbours, which this layer leaves out, may go much later.", "These are calculated steps on ideal slabs, and no forecast of whether or where a film grows, even where the methods agree. A rule that we built on such steps called 22 of 50 published cases of selective deposition rightly (44%), where always saying “no selectivity” gets 25.", "The SiO₂ slab isn't in its lowest form. The values here count from the slab as it was prepared, unless they say otherwise."], "doubts": ["This is one patch of 1.5 nm² of one glass, whose sites differ from each other and from other patches'. It has strained small rings, and hollows about 5 Å deep.", "Some of these results are doubtful; see the notes after them."], "binding": {"value": {"quantity": "adsorption energy, which is negative where it binds. With its sign turned it's the barrier to desorption, if none lies in the way of adsorption", "eV": {"r²SCAN+rVV10": -0.02, "HSE06-D3(BJ)": -0.03, "optB88-vdW": -0.07, "rev-vdW-DF2": -0.02, "ωB97M-V": -0.06}, "agreement": "The slab's 5 methods with dispersion agree on the sign, and span 0.05 eV."}, "held_by": "no bond or hydrogen bond, going by distances", "shortest_distances_Å": {"its H to the face's Si": 3.07}, "states": {"the surface alone": {"bonded_neighbours_Å": {"Si41": "O40 1.62, O29 1.62, O53 1.64, O56 1.64", "O65": "Si47 1.61, Si71 1.61"}, "bader_charges_e": {"Si41": 3.36, "O65": -1.68}, "gap_eV": {"r²SCAN+rVV10": 3.87, "HSE06-D3(BJ)": 4.79}, "band_edges_from_the_vacuum_eV": {"r²SCAN+rVV10": {"highest_filled": -5.01, "lowest_empty": -1.13}, "HSE06-D3(BJ)": {"highest_filled": -5.67, "lowest_empty": -0.88}}, "dipole_e_Å": 0.12}, "the free molecule": {"bonded_neighbours_Å": {"H153": "H154 0.74", "H154": "H153 0.74"}, "bader_charges_e": {"H153": 0.0, "H154": 0.0}, "homo_lumo_gap_eV": {"r²SCAN+rVV10": 10.91, "HSE06-D3(BJ)": 11.49}}, "the bound molecule": {"bonded_neighbours_Å": {"Si41": "O40 1.62, O29 1.62, O53 1.64, O56 1.64", "O65": "Si47 1.61, Si71 1.61", "H153": "H154 0.74", "H154": "H153 0.74"}, "bader_charges_e": {"Si41": 3.36, "O65": -1.68, "H153": -0.02, "H154": 0.03, "sum over the atoms from the gas": 0.0}, "gap_eV": {"r²SCAN+rVV10": 3.89, "HSE06-D3(BJ)": 4.79}, "dipole_e_Å": 0.11}}, "vibrations": {"method": "r²SCAN+rVV10, harmonic, with imaginary wavenumbers written as negative", "moving_atoms": "H2", "zero_point_energy_less_the_reactants_eV": 0.08, "wavenumbers_per_cm": [4403, 387, 333, 246, 174, 164]}, "positions_Å": "O29 13.83 3.60 10.15; O40 11.74 3.27 11.60; Si41 13.35 3.32 11.67; Si47 10.46 2.35 11.95; O53 14.04 1.94 12.20; O56 13.78 4.60 12.63; O65 10.73 1.79 13.44; Si71 10.25 0.66 14.48; H153 13.49 2.79 14.70; H154 12.77 2.85 14.84"}, "reactions": [{"sort": "the group's removal with the co-reactant", "equation": "C₄H₁₂NSi* + H₂ → C₄H₁₃NSi + H*", "reacting_bonds": {"where_the_path's_search_began": "with its hydrogen going to an O atom bonded to two Si, for the first molecule that was tried", "bonds_to_form": ["Si135–H153", "H154–O98"], "bonds_to_break": ["H153–H154", "Si135–O98"]}, "outcome": "One saddle was found on the path.", "values": [{"quantity": "barrier, from the bound molecule to the highest saddle", "eV": {"r²SCAN+rVV10": 2.6, "HSE06-D3(BJ)": 2.58, "optB88-vdW": 2.66, "rev-vdW-DF2": 2.49, "ωB97M-V": 2.82}, "agreement": "The slab's 5 methods with dispersion span 0.33 eV, or 13% of r²SCAN+rVV10's value."}, {"quantity": "energy of the highest saddle, from the reactants apart", "eV": {"r²SCAN+rVV10": 2.58, "HSE06-D3(BJ)": 2.54, "optB88-vdW": 2.59, "rev-vdW-DF2": 2.46, "ωB97M-V": 2.76}, "agreement": "The slab's 5 methods with dispersion agree on the sign, and span 0.30 eV, or 12% of r²SCAN+rVV10's value."}, {"quantity": "reaction energy with all the products on the surface, from the reactants apart", "eV": {"r²SCAN+rVV10": 0.92, "HSE06-D3(BJ)": 0.82, "optB88-vdW": 0.91, "rev-vdW-DF2": 0.81, "ωB97M-V": 0.96}, "agreement": "The slab's 5 methods with dispersion agree on the sign, and span 0.15 eV, or 16% of r²SCAN+rVV10's value."}, {"quantity": "reaction energy with the by-product in the gas, from the reactants apart", "eV": {"r²SCAN+rVV10": 1.38, "HSE06-D3(BJ)": 1.34, "optB88-vdW": 1.52, "rev-vdW-DF2": 1.21, "ωB97M-V": 1.49}, "agreement": "The slab's 5 methods with dispersion agree on the sign, and span 0.31 eV, or 22% of r²SCAN+rVV10's value."}, {"quantity": "desorption energy of the by-product, which includes the surface's relaxation afterwards, with no barrier searched for", "eV": {"r²SCAN+rVV10": 0.45, "HSE06-D3(BJ)": 0.52, "optB88-vdW": 0.61, "rev-vdW-DF2": 0.4, "ωB97M-V": 0.53}, "agreement": "The slab's 5 methods with dispersion agree on the sign, and span 0.21 eV, or 47% of r²SCAN+rVV10's value."}], "states": [{"state": "the path's start", "is": "a minimum", "energy_eV": 0.03, "lengths_Å": {"Si135–H153": 3.8, "H154–O98": 3.12, "H153–H154": 0.75, "Si135–O98": 1.65}}, {"state": "the saddle", "is": "a saddle", "energy_eV": 2.58, "lengths_Å": {"Si135–H153": 1.69, "H154–O98": 1.15, "H153–H154": 1.09, "Si135–O98": 1.99}, "angles_deg": {"H154–H153–Si135": 83, "O98–Si135–H153": 69, "H153–H154–O98": 139, "Si135–O98–H154": 68}, "imaginary_wavenumber_per_cm": 998, "bonded_neighbours_Å": {"O98": "H154 1.15, Si79 1.62, Si135 1.99", "Si135": "H153 1.69, H154 1.90, N145 1.73, C136 1.87, C140 1.89, O98 1.99", "H153": "Si135 1.69", "H154": "O98 1.15, Si135 1.90"}, "bader_charges_e": {"O98": -1.55, "Si135": 3.03, "H153": -0.59, "H154": 0.52}, "gap_eV": {"r²SCAN+rVV10": 3.76, "HSE06-D3(BJ)": 4.66}, "dipole_e_Å": 0.08}, {"state": "the path's end", "is": "a minimum", "energy_eV": 0.92, "lengths_Å": {"Si135–H153": 1.49, "H154–O98": 0.97, "H153–H154": 2.24, "Si135–O98": 3.35}, "bonded_neighbours_Å": {"O98": "H154 0.97, Si79 1.62", "Si135": "H153 1.49, N145 1.73, C140 1.87, C136 1.87", "H153": "Si135 1.49", "H154": "O98 0.97"}, "bader_charges_e": {"O98": -1.46, "Si135": 2.98, "H153": -0.71, "H154": 0.63}, "gap_eV": {"r²SCAN+rVV10": 3.71, "HSE06-D3(BJ)": 4.62}, "dipole_e_Å": 0.06}, {"state": "the surface after the step", "is": "a minimum", "lengths_Å": {"H154–O98": 0.97}, "bonded_neighbours_Å": {"O98": "H154 0.97, Si79 1.61", "H154": "O98 0.97"}, "bader_charges_e": {"O98": -1.46, "H154": 0.63}, "gap_eV": {"r²SCAN+rVV10": 3.76, "HSE06-D3(BJ)": 4.67}, "band_edges_from_the_vacuum_eV": {"r²SCAN+rVV10": {"highest_filled": -5.08, "lowest_empty": -1.32}, "HSE06-D3(BJ)": {"highest_filled": -5.76, "lowest_empty": -1.09}}, "dipole_e_Å": -0.03}, {"state": "the leaving gas", "is": "a molecule of SiC₄H₁₃N", "lengths_Å": {"Si135–H153": 1.5}, "bonded_neighbours_Å": {"Si135": "H153 1.50, N145 1.73, C140 1.87, C136 1.87", "H153": "Si135 1.50"}, "bader_charges_e": {"Si135": 2.98, "H153": -0.73}, "homo_lumo_gap_eV": {"r²SCAN+rVV10": 4.97, "HSE06-D3(BJ)": 5.34}}], "vibrations_at_its_top": {"method": "r²SCAN+rVV10, harmonic, with imaginary wavenumbers written as negative", "moving_atoms": "C4H14NOSi", "zero_point_energy_less_the_reactants_eV": 0.12, "wavenumbers_per_cm": [3154, 3141, 3129, 3090, 3086, 3082, 3013, 3010, 2992, 2982, 2953, 2945, 1862, 1745, 1520, 1497, 1490, 1477, 1470, 1459, 1453, 1450, 1438, 1430, 1304, 1267, 1261, 1235, 1191, 1163, 1140, 1118, 1081, 1005, 880, 840, 800, 784, 747, 718, 668, 655, 602, 445, 422, 372, 343, 319, 295, 283, 258, 225, 206, 184, 167, 136, 123, 99, 79, 65, 38, 30, -989]}, "positions_Å": {"the saddle": "Si79 11.23 6.58 14.86; O98 11.61 5.38 15.87; Si135 12.06 4.86 17.74; C136 13.10 3.32 17.47; H137 13.74 3.12 18.33; H138 12.50 2.45 17.25; H139 13.76 3.49 16.61; C140 13.36 6.22 17.78; H141 12.96 7.24 17.79; H142 13.97 6.14 16.87; H143 14.03 6.11 18.64; C144 11.58 6.09 20.25; N145 11.22 5.11 19.23; C146 10.17 4.24 19.72; H147 12.30 6.81 19.87; H148 10.69 6.63 20.58; H149 12.02 5.61 21.14; H150 10.52 3.59 20.54; H151 9.81 3.59 18.92; H152 9.32 4.82 20.10; H153 10.66 4.07 17.22; H154 10.85 4.62 16.30", "the surface after the step": "Si79 11.25 6.57 14.89; O98 11.57 5.35 15.90; H154 10.92 4.64 15.83"}}], "rates": {"about": "Rates are by transition-state theory, from each named method's energies on r²SCAN+rVV10's structures, with a value for each temperature. The spread is the range of the methods' logarithms. rev-vdW-DF2 and optB88-vdW are close kin, so their agreement shows little. Gases are ideal, with their translation, rigid rotation, symmetry number and spin. Calculated vibrations are r²SCAN+rVV10's harmonic ones, of the whole molecule and of the surface's light atoms that it engages. A small imaginary one counts as real, and any under 50 cm⁻¹ is raised to that. Every site is taken to cover 0.2 nm², to match the calculated one, to ignore its neighbours and to trap each molecule that strikes it while it's empty. Desorption follows from that by detailed balance. “At once” marks a constant over kT/h, about 10¹³ s⁻¹, where this theory fails and no spread is given. A reaction's rate is how fast an unreacted site is converted for good, if that were its only reaction. A layer's group that leaves as a molecule counts as lost only once it's in the gas. The rate includes the wait for a molecule, so it can't exceed the collisions, and methods that all reach that limit may still differ on the barrier. Tunnelling, other conformers and a weakly bound molecule's free gliding are left out, so the spread isn't the whole error. These are single steps on an ideal face, and not rates of growth.", "celsius": [150, 250, 350, 450], "gas_pressure_Pa": 10, "log10_collisions_with_a_site_per_second": [5.3, 5.2, 5.2, 5.1], "the_whole_molecule": {"vibrations": "calculated", "entropy_of_adsorption_J_per_mol_K_at_250_C_and_1_bar": -88, "desorption": {"log10_rate_constant_per_second": {"r²SCAN+rVV10": ["at once", "at once", "at once", "at once"], "rev-vdW-DF2": ["at once", "at once", "at once", "at once"], "optB88-vdW": ["at once", "at once", "at once", "at once"], "HSE06-D3(BJ)": ["at once", "at once", "at once", "at once"], "ωB97M-V": ["at once", "at once", "at once", "at once"]}}, "log10_share_of_sites_taken_if_it_did_not_react": {"r²SCAN+rVV10": [-9.2, -9.1, -9.0, -8.9], "rev-vdW-DF2": [-9.2, -9.1, -9.0, -8.9], "optB88-vdW": [-8.7, -8.7, -8.7, -8.6], "HSE06-D3(BJ)": [-9.1, -9.0, -8.9, -8.9], "ωB97M-V": [-8.8, -8.8, -8.7, -8.7], "spread": [0.5, 0.4, 0.3, 0.3]}}, "reactions": [{"equation": "C₄H₁₂NSi* + H₂ → C₄H₁₃NSi + H*", "vibrations": "calculated", "over_its_transition_state_from_the_bound_molecule": {"log10_prefactor_per_second_at_250_C": 11.1, "arrhenius_activation_energy_eV_at_250_C": {"r²SCAN+rVV10": 2.57, "rev-vdW-DF2": 2.45, "optB88-vdW": 2.63, "HSE06-D3(BJ)": 2.54, "ωB97M-V": 2.79}, "log10_rate_constant_per_second": {"r²SCAN+rVV10": [-19.5, -13.6, -9.7, -6.8], "rev-vdW-DF2": [-18.2, -12.6, -8.8, -6.1], "optB88-vdW": [-20.2, -14.2, -10.2, -7.3], "HSE06-D3(BJ)": [-19.2, -13.4, -9.5, -6.7], "ωB97M-V": [-22.1, -15.8, -11.5, -8.4], "spread": [3.9, 3.2, 2.7, 2.3]}}, "log10_reverse_rate_constant_per_second": {"r²SCAN+rVV10": [-7.4, -3.9, -1.5, 0.3], "rev-vdW-DF2": [-7.4, -3.8, -1.4, 0.3], "optB88-vdW": [-7.7, -4.1, -1.7, 0.1], "HSE06-D3(BJ)": [-8.2, -4.5, -2.0, -0.1], "ωB97M-V": [-9.2, -5.3, -2.7, -0.8], "spread": [1.8, 1.5, 1.3, 1.1]}, "desorption_of_its_by_product": {"log10_rate_constant_per_second": {"r²SCAN+rVV10": [12.7, "at once", "at once", "at once"], "rev-vdW-DF2": ["at once", "at once", "at once", "at once"], "optB88-vdW": [10.8, 12.0, 12.7, "at once"], "HSE06-D3(BJ)": [11.9, 12.9, "at once", "at once"], "ωB97M-V": [11.8, 12.8, "at once", "at once"]}}, "log10_chance_that_a_colliding_molecule_reacts_before_it_leaves": {"r²SCAN+rVV10": [-34.0, -28.0, -23.9, -20.9], "rev-vdW-DF2": [-32.6, -26.9, -23.0, -20.1], "optB88-vdW": [-34.2, -28.1, -24.0, -21.0], "HSE06-D3(BJ)": [-33.6, -27.6, -23.6, -20.7], "ωB97M-V": [-36.2, -29.8, -25.4, -22.2], "spread": [3.6, 2.9, 2.4, 2.1]}, "log10_rate_per_site_per_second": {"r²SCAN+rVV10": [-28.7, -22.8, -18.7, -15.8], "rev-vdW-DF2": [-27.4, -21.7, -17.8, -15.0], "optB88-vdW": [-28.9, -22.9, -18.8, -15.9], "HSE06-D3(BJ)": [-28.3, -22.4, -18.4, -15.5], "ωB97M-V": [-31.0, -24.6, -20.2, -17.1], "spread": [3.6, 2.9, 2.4, 2.1]}}]}, "notes_on_the_results": {"doubts": ["The layer is crowded, in that its weakest molecule gains 0.5 eV less than a lone one in r²SCAN+rVV10. Any one molecule's loss can relieve that, so a fast loss may only thin the layer."]}, "run_times": ["r²SCAN+rVV10 relaxation, with the learned potential PET-MAD choosing the steps, 5 runs (135 to 154 atoms): 63 to 256 s each on 16 vCPUs (AMD EPYC, Intel Xeon).", "r²SCAN+rVV10 single point, with a search for lower electronic states, 8 runs (135 to 154 atoms): 50 to 106 s each on 16 vCPUs (AMD EPYC, Intel Xeon).", "r²SCAN+rVV10 relaxation of a molecule in the DFT code, with the learned potential PET-MAD choosing the steps, 2 runs (2 to 19 atoms): 13 to 87 s each on 8 vCPUs (AMD EPYC, Intel Xeon).", "r²SCAN+rVV10 single point of a molecule in the DFT code, with a search for lower electronic states, 2 runs (2 to 19 atoms): 18 to 69 s each on 8 vCPUs (AMD EPYC, Intel Xeon).", "search for the step's paths with the learned potential PET-MAD and D3(BJ) (154 atoms): 4,417 s on 32 vCPUs (Intel Xeon).", "r²SCAN+rVV10 search for saddles and their ends in the DFT code, with the learned potential PET-MAD choosing the steps (154 atoms): 996 s on 16 vCPUs (AMD EPYC).", "anneals by molecular dynamics, and relaxations with a learned potential, and not DFT (135 atoms): 52 s on one shared H100.", "rev-vdW-DF2 single point of a molecule in the DFT code, with a search for lower electronic states, 2 runs (2 to 19 atoms): 10 to 59 s each on 8 vCPUs (AMD EPYC, Intel Xeon).", "optB88-vdW single point of a molecule in the DFT code, with a search for lower electronic states, 2 runs (2 to 19 atoms): 10 to 60 s each on 8 vCPUs (AMD EPYC, Intel Xeon).", "HSE06-D3(BJ) single point of a molecule in the DFT code, with a search for lower electronic states, 2 runs (2 to 19 atoms): 9 to 84 s each on 8 vCPUs (AMD EPYC, Intel Xeon).", "ωB97M-V single point of a molecule in the DFT code, with a search for lower electronic states, 2 runs (2 to 19 atoms): 25 to 178 s each on 8 vCPUs (AMD EPYC, Intel Xeon).", "rev-vdW-DF2 single point, with a search for lower electronic states (152 atoms): 101 s on 16 vCPUs (Intel Xeon).", "optB88-vdW single point, with a search for lower electronic states (152 atoms): 161 s on 16 vCPUs (Intel Xeon).", "HSE06-D3(BJ) single point, with a search for lower electronic states (152 atoms): 324 s on 16 vCPUs (AMD EPYC).", "ωB97M-V single point, with a search for lower electronic states (152 atoms): 546 s on 16 vCPUs (AMD EPYC).", "rev-vdW-DF2 single points on 4 structures in the DFT code, with a search for lower electronic states (154 atoms): 184 s on 16 vCPUs (AMD EPYC).", "optB88-vdW single points on 4 structures in the DFT code, with a search for lower electronic states (154 atoms): 171 s on 16 vCPUs (AMD EPYC).", "HSE06-D3(BJ) single points on 4 structures in the DFT code, with a search for lower electronic states (154 atoms): 849 s on 16 vCPUs (AMD EPYC).", "ωB97M-V single points on 4 structures in the DFT code, with a search for lower electronic states (154 atoms): 2,117 s on 16 vCPUs (AMD EPYC).", "r²SCAN+rVV10 force constants by finite differences in the DFT code, 10 runs (135 to 154 atoms): 124 to 1,720 s each on 16 vCPUs (AMD EPYC, Intel Xeon).", "r²SCAN+rVV10 force constants by finite differences in the DFT code, 2 runs (2 to 19 atoms): 25 to 1,199 s each on 8 vCPUs (AMD EPYC, Intel Xeon)."]}